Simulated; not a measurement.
{"formula": "KTlAl2Cl8", "space_group": "R-3", "property": "Bader charges", "method": {"name": "r²SCAN+rVV10, with Bader's analysis of the density", "program": "our DFT code", "known_error": "In our tests on over 100 crystals, our DFT code's and VASP's mean charges of an element differed by 0.01 e in the median, and by about 0.3 e at most, in perchlorates, where our DFT code's match a calculation with all the electrons."}, "notes": ["A Bader charge is not an oxidation state: in a salt it's usually smaller, and in an alloy it also counts how the atoms share the space.", "Our own script averages the atoms' charges, and gives any maximum of the density on a bond between two like atoms of a non-metal or metalloid to those atoms.", "The values leave out spin–orbit coupling.", "The remaining notes are on the crystal's structure and ground state.", "Without spin–orbit coupling, the gap in r²SCAN+rVV10 of a halide of Tl or Pb is typically about 10% too narrow.", "With spin–orbit coupling a gap in r²SCAN+rVV10 is usually too narrow, so it needn't be nearer the real one than the gap without."], "structure": {"cell": {"a": 6.6, "c": 26.787}, "sites": [["K", "3a", 0, 0, 0], ["Tl", "3b", 0, 0, 0.5], ["Al", "6c", 0, 0, 0.2411], ["Cl", "6c", 0, 0, 0.1613], ["Cl", "18f", -0.0003, 0.3982, 0.9347]], "relaxed_in": "r²SCAN+rVV10", "starting_structure": "a calculated one from the Alexandria database"}, "values": {"mean_charges_e": {"K": 0.89, "Tl": 0.82, "Al": 2.46, "Cl": -0.83}, "mean_basin_volumes_Å3": {"K": 22.3, "Tl": 32.5, "Al": 4.5, "Cl": 34.1}}, "ground_state": {"method": "r²SCAN+rVV10", "program": "our DFT code", "energy_above_hull_meV_per_atom": 9, "magnetic_order": "none"}, "run_times": {"this_property": ["Our DFT code, r²SCAN+rVV10 single point with Bader charges (12 atoms, 196 k-points): 15 s on 16 vCPUs (Intel Xeon)."]}}